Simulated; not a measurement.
{"material": "amorphous SiO₂/largely crystalline HfO₂ with an oxide layer of 75% Zr and 25% Ta", "family": "dipole layers between amorphous silica and largely crystalline hafnia", "design": {"dopant": "Zr", "codopant": "Ta", "share": 25}, "added_cations_1e14_per_cm2": {"Ta": 1.81, "Zr": 5.44}, "method": "Learned potentials made this structure. NEP89 quenched the two films, and PET-MAD relaxed them, and then, with every mass set to 25 u, melted the middle of the stack at 5000 K, held it at 3200 K for 4.5 ps, cooled it to 1400 K in 9 ps and then to 100 K, and relaxed it. r²SCAN at 500 eV (PAW, Γ point, dipole correction) then relaxed it for up to 12 steps, towards 0.12 eV/Å. Atoms tagged 0 stayed where the potentials put them, and those tagged 2 moved as one body. The undoped stacks' and crystalline oxides' values were calculated beforehand in the DFT code, with the same PAW files. A threshold shift is the vacuum step of a blank, which is the same stack with a layer of HfO₂, less this stack's.", "check_against_measurements": "This method missed its check: for six elements, differences between mean shifts were 0.32 V off, where 0.25 was allowed and predicting no change gives 0.44. That supports a large change's direction, and not its size. The other quantities are unchecked. No measured shift was compared for Zr.", "limits": "There is no silicon channel, gate metal or fixed charge, and the layer was put at the interface by hand. The potentials have no explicit long-range electrostatics. PET-MAD's energies favour large dipoles more than r²SCAN's do, so it probably exaggerates differences between layers. The slab's free faces can set its gap. The melt's height is fixed by an assumed volume for each oxide, which the added thickness mostly repeats.", "note": "This is one small glass. Its step scatters from glass to glass by 0.6 to 1.2 V, depending on the layer, so only the mean of many is a prediction. A state's shares are as the DFT code divides it among the atoms, and another division would give other shares.", "zero_of_the_shifts": "The blank only adds HfO₂ to HfO₂, which should shift nothing, yet its vacuum step lies 0.26 ± 0.05 V from that of the stack with no layer, for an unknown cause. So the zero of these shifts is unsure by about that much, and those from the blank were mostly more negative than the measured ones. This layer's mean shift is negative from the blank and positive from the stack with no layer, so the calculation doesn't show which way it moves a threshold.", "threshold_shift_of_all_cells_V": {"mean": -0.126, "standard_error": 0.059, "cells": 127, "mean_from_the_stack_with_no_layer": 0.139}, "r2SCAN": {"vacuum_step_hafnia_less_silica_eV": -1.762, "slab_gap_eV": 4.305, "highest_filled_state_shares": {"O": 0.95, "Si": 0.0, "Hf": 0.05, "Zr": 0.0, "Ta": 0.0}, "lowest_empty_state_shares": {"O": 0.34, "Si": 0.01, "Hf": 0.08, "Zr": 0.32, "Ta": 0.26}, "threshold_shift_V": 0.617, "largest_force_left_eV_per_angstrom": 0.105, "dopants": {"Ta": {"effective_coordination_number": 4.95, "oxygen_bond_angstrom": 1.94, "share_of_its_oxygens_on_Si": 0.09, "share_of_its_oxygens_on_Hf": 0.64}, "Zr": {"effective_coordination_number": 4.69, "oxygen_bond_angstrom": 2.03, "share_of_its_oxygens_on_Si": 0.36, "share_of_its_oxygens_on_Hf": 0.54}}, "Si_O_Si_bridges": 41, "oxygens_on_one_Si": 14, "O_O_bonds": 0}, "structure_from_the_learned_potentials": {"cell_angstrom": [10.5, 10.5, 29.0], "elements": "O O O O O O O O O Si O O Si Si O Si Si Si O O O O O O O Si O O O O O Si O O O O O O O O O O Si Si Si O Si O O O Si O O O Si Si O O Si Si Si O Si O Si Si O O Si O Si Si O Hf O O Hf Hf Hf O O Hf Hf O O O O Hf O O O O Hf Hf Hf Hf Hf O O O O Hf Hf O O O Hf O Hf O O O Hf Hf O O Hf O O Hf O Hf O O O Hf Hf O O O O O O Hf O O O O O O O O O O O Zr O Zr Zr O Ta O O Zr O Ta O O O O O O Zr O Zr O O O O", "tags": "0110111011010100010100100010011100100001110011011111110100010000010011112111221212211112112211111122211222221222112122222212122111112212221211111111111111111111111111111", "positions_angstrom": [[2.528, 2.356, 7.613], [2.338, 7.845, 10.977], [9.032, 10.264, 10.58], [9.384, 2.866, 5.34], [0.446, 3.248, 12.008], [0.11, 0.755, 12.215], [7.846, 1.216, 12.499], [5.701, 1.542, 7.999], [7.027, 3.705, 12.677], [2.316, 8.514, 9.478], [9.777, 0.232, 5.61], [7.72, 5.683, 17.145], [1.121, 2.605, 8.387], [9.095, 0.201, 12.145], [4.651, 5.591, 5.071], [5.046, 5.304, 8.225], [5.757, 1.38, 6.386], [9.958, 9.388, 9.562], [10.267, 6.33, 7.426], [3.523, 4.166, 16.425], [6.161, 8.542, 7.728], [0.676, 4.146, 8.231], [0.033, 5.988, 12.246], [8.3, 8.687, 6.059], [2.06, 7.514, 8.211], [2.782, 2.344, 5.995], [9.011, 9.604, 13.33], [6.246, 7.569, 5.285], [6.214, 5.723, 7.193], [9.691, 7.876, 10.038], [1.098, 9.601, 9.56], [6.649, 4.225, 14.183], [2.756, 3.814, 5.307], [6.211, 10.37, 5.911], [6.761, 2.231, 10.376], [10.495, 1.789, 7.546], [9.468, 9.701, 8.065], [2.093, 6.323, 5.902], [4.251, 1.66, 5.773], [3.814, 9.074, 9.124], [1.108, 1.993, 9.877], [6.081, 8.686, 10.34], [6.706, 8.83, 6.231], [8.045, 3.649, 5.927], [3.032, 7.844, 12.46], [5.134, 2.009, 12.443], [3.29, 5.213, 5.889], [6.229, 9.3, 12.99], [5.339, 5.191, 14.248], [4.851, 6.653, 9.121], [3.79, 2.431, 11.584], [5.548, 4.045, 9.059], [4.162, 2.064, 10.047], [7.28, 7.052, 11.979], [1.117, 7.121, 6.94], [6.706, 2.264, 11.994], [1.428, 1.684, 5.346], [7.371, 4.934, 5.099], [9.78, 4.975, 8.192], [1.033, 1.849, 11.495], [6.162, 5.963, 5.588], [6.855, 2.518, 5.95], [9.676, 9.382, 6.494], [8.59, 4.231, 7.367], [10.389, 1.69, 5.914], [5.232, 8.248, 9.031], [3.717, 4.89, 7.42], [0.492, 8.458, 6.249], [6.076, 8.127, 11.872], [9.151, 5.171, 9.655], [5.546, 2.451, 9.314], [8.18, 6.26, 15.705], [3.578, 9.127, 23.929], [1.899, 1.634, 19.79], [3.439, 9.404, 16.433], [7.934, 5.1, 14.606], [1.829, 2.727, 23.499], [1.829, 7.976, 23.497], [0.231, 4.292, 18.404], [7.081, 6.686, 23.866], [1.986, 2.87, 18.004], [3.578, 5.312, 22.398], [5.329, 7.975, 23.498], [3.631, 2.842, 19.954], [2.635, 6.428, 13.208], [5.241, 5.572, 18.34], [0.417, 3.983, 16.385], [0.082, 0.062, 22.398], [0.045, 5.527, 20.284], [3.49, 8.046, 19.869], [0.077, 3.877, 23.922], [5.328, 9.442, 22.109], [0.01, 9.674, 18.674], [5.343, 1.686, 19.812], [6.994, 4.37, 18.483], [1.757, 6.871, 19.828], [7.114, 9.577, 18.565], [7.24, 5.574, 20.1], [0.08, 6.688, 23.865], [3.58, 1.437, 23.871], [1.83, 4.191, 22.107], [1.562, 4.761, 12.475], [3.569, 9.509, 18.43], [8.831, 9.446, 22.105], [1.831, 1.464, 21.917], [8.832, 6.717, 21.911], [8.829, 2.725, 23.492], [0.08, 9.129, 23.923], [8.862, 1.897, 19.802], [7.076, 3.875, 23.918], [5.326, 1.463, 21.911], [7.08, 1.436, 23.862], [8.95, 7.001, 19.709], [3.646, 4.322, 18.554], [5.329, 6.714, 21.914], [6.722, 0.089, 15.954], [5.327, 2.726, 23.492], [8.828, 4.194, 22.104], [8.834, 1.466, 21.909], [0.078, 5.311, 22.397], [1.832, 6.713, 21.914], [7.079, 0.059, 22.396], [0.092, 0.378, 20.29], [3.579, 3.878, 23.925], [3.562, 1.486, 15.626], [7.078, 5.311, 22.397], [3.579, 0.06, 22.403], [7.172, 8.101, 19.99], [0.223, 2.84, 19.889], [9.753, 6.677, 15.508], [3.574, 5.562, 20.293], [3.612, 0.294, 20.214], [1.832, 9.44, 22.105], [8.83, 7.978, 23.494], [6.984, 0.284, 20.206], [3.579, 6.686, 23.869], [0.079, 1.436, 23.869], [5.326, 4.192, 22.103], [0.032, 8.198, 20.142], [7.08, 9.127, 23.922], [7.023, 2.84, 19.998], [5.403, 8.463, 18.269], [8.851, 0.504, 18.359], [1.993, 5.464, 18.364], [0.589, 9.104, 16.051], [2.234, 10.133, 15.145], [1.065, 1.357, 15.365], [7.418, 9.37, 14.51], [5.329, 7.026, 19.769], [1.58, 8.195, 18.2], [0.679, 7.291, 16.592], [2.535, 1.5, 12.048], [2.157, 4.038, 14.299], [9.022, 6.442, 11.146], [3.257, 3.965, 11.671], [1.876, 2.905, 15.962], [4.601, 7.568, 12.208], [2.277, 6.744, 15.871], [8.835, 3.485, 18.368], [7.356, 7.622, 15.365], [2.644, 9.068, 13.454], [5.236, 0.466, 18.166], [5.423, 1.624, 16.305], [6.376, 2.973, 15.193], [3.519, 5.474, 14.895], [10.166, 6.316, 18.042], [5.451, 2.989, 17.987], [1.785, 0.231, 18.337], [8.842, 8.5, 18.155]]}, "structure_after_r2SCAN": {"cell_angstrom": [10.5, 10.5, 29.0], "elements": "O O O O O O O O O Si O O Si Si O Si Si Si O O O O O O O Si O O O O O Si O O O O O O O O O O Si Si Si O Si O O O Si O O O Si Si O O Si Si Si O Si O Si Si O O Si O Si Si O Hf O O Hf Hf Hf O O Hf Hf O O O O Hf O O O O Hf Hf Hf Hf Hf O O O O Hf Hf O O O Hf O Hf O O O Hf Hf O O Hf O O Hf O Hf O O O Hf Hf O O O O O O Hf O O O O O O O O O O O Zr O Zr Zr O Ta O O Zr O Ta O O O O O O Zr O Zr O O O O", "tags": "0110111011010100010100100010011100100001110011011111110100010000010011112111221212211112112211111122211222221222112122222212122111112212221211111111111111111111111111111", "positions_angstrom": [[2.528, 2.356, 7.613], [2.474, 7.911, 10.949], [9.198, 10.427, 10.493], [9.384, 2.866, 5.34], [0.651, 3.348, 12.11], [0.288, 0.849, 12.213], [8.017, 1.292, 12.44], [5.701, 1.542, 7.999], [7.45, 3.85, 12.455], [2.382, 8.544, 9.437], [9.777, 0.232, 5.61], [8.503, 5.642, 16.873], [1.121, 2.605, 8.387], [9.283, 0.31, 12.055], [4.651, 5.591, 5.071], [5.046, 5.304, 8.225], [5.757, 1.38, 6.386], [10.053, 9.443, 9.53], [10.267, 6.33, 7.426], [4.214, 4.301, 16.221], [6.161, 8.542, 7.728], [0.676, 4.146, 8.231], [0.324, 6.085, 12.102], [8.3, 8.687, 6.059], [2.06, 7.514, 8.211], [2.782, 2.344, 5.995], [9.219, 9.604, 13.124], [6.246, 7.569, 5.285], [6.214, 5.723, 7.193], [9.785, 7.952, 10.062], [1.187, 9.652, 9.497], [7.223, 4.415, 13.977], [2.756, 3.814, 5.307], [6.211, 10.37, 5.911], [6.923, 2.272, 10.289], [10.495, 1.789, 7.546], [9.468, 9.701, 8.065], [2.093, 6.323, 5.902], [4.251, 1.66, 5.773], [3.874, 9.094, 9.079], [1.193, 2.074, 9.911], [6.184, 8.691, 10.292], [6.706, 8.83, 6.231], [8.045, 3.649, 5.927], [3.238, 7.902, 12.389], [5.368, 2.309, 12.424], [3.29, 5.213, 5.889], [6.346, 9.368, 12.935], [5.928, 5.392, 14.069], [4.868, 6.652, 9.133], [3.976, 2.557, 11.557], [5.558, 4.049, 9.061], [4.315, 1.996, 10.083], [7.482, 7.167, 12.008], [1.117, 7.121, 6.94], [6.944, 2.402, 11.899], [1.428, 1.684, 5.346], [7.371, 4.934, 5.099], [9.78, 4.975, 8.192], [1.212, 1.963, 11.535], [6.162, 5.963, 5.588], [6.855, 2.518, 5.95], [9.676, 9.382, 6.494], [8.59, 4.231, 7.367], [10.389, 1.69, 5.914], [5.271, 8.242, 9.031], [3.717, 4.89, 7.42], [0.492, 8.458, 6.249], [6.24, 8.178, 11.83], [9.183, 5.205, 9.662], [5.642, 2.458, 9.299], [8.871, 6.348, 15.474], [4.415, 9.232, 23.749], [2.714, 1.729, 19.61], [4.203, 9.496, 16.231], [8.559, 5.285, 14.278], [2.666, 2.832, 23.318], [2.667, 8.081, 23.316], [1.029, 4.388, 18.292], [7.918, 6.791, 23.685], [2.756, 2.982, 17.856], [4.415, 5.416, 22.218], [6.166, 8.08, 23.317], [4.441, 2.955, 19.763], [2.841, 6.515, 13.174], [6.058, 5.676, 18.163], [1.124, 4.109, 16.277], [0.92, 0.167, 22.218], [0.871, 5.646, 20.114], [4.319, 8.158, 19.663], [0.914, 3.982, 23.742], [6.165, 9.547, 21.929], [0.836, 9.774, 18.468], [6.141, 1.788, 19.63], [7.799, 4.452, 18.303], [2.594, 6.994, 19.657], [7.944, 9.669, 18.415], [8.073, 5.686, 19.898], [0.917, 6.793, 23.685], [4.418, 1.542, 23.691], [2.667, 4.296, 21.927], [1.824, 4.856, 12.428], [4.404, 9.612, 18.22], [9.668, 9.551, 21.925], [2.668, 1.569, 21.737], [9.67, 6.822, 21.731], [9.666, 2.83, 23.311], [0.917, 9.234, 23.742], [9.673, 1.99, 19.63], [7.913, 3.98, 23.738], [6.163, 1.568, 21.731], [7.917, 1.541, 23.682], [9.774, 7.119, 19.562], [4.447, 4.439, 18.358], [6.166, 6.819, 21.733], [7.348, 0.262, 15.715], [6.164, 2.83, 23.312], [9.666, 4.299, 21.924], [9.672, 1.571, 21.729], [0.916, 5.416, 22.216], [2.669, 6.818, 21.733], [7.916, 0.164, 22.216], [0.927, 0.475, 20.096], [4.416, 3.983, 23.744], [4.213, 1.614, 15.506], [7.915, 5.416, 22.216], [4.416, 0.165, 22.222], [7.992, 8.22, 19.833], [1.04, 2.936, 19.767], [10.437, 6.801, 15.3], [4.421, 5.676, 20.108], [4.433, 0.396, 20.036], [2.669, 9.544, 21.925], [9.668, 8.083, 23.313], [7.802, 0.389, 20.028], [4.416, 6.791, 23.688], [0.917, 1.541, 23.688], [6.164, 4.297, 21.922], [0.858, 8.308, 19.968], [7.917, 9.232, 23.742], [7.818, 2.935, 19.819], [6.24, 8.563, 18.081], [9.657, 0.601, 18.186], [2.781, 5.564, 18.231], [1.27, 9.256, 16.028], [2.873, 10.273, 15.066], [1.698, 1.462, 15.293], [7.703, 9.37, 14.343], [6.152, 7.122, 19.583], [2.362, 8.265, 18.026], [1.342, 7.396, 16.446], [2.728, 1.653, 12.099], [2.743, 4.088, 14.148], [9.197, 6.472, 11.159], [3.427, 4.091, 11.466], [2.558, 3.012, 15.821], [4.794, 7.534, 12.144], [2.947, 6.846, 15.756], [9.646, 3.573, 18.25], [7.972, 7.692, 15.302], [2.99, 9.172, 13.362], [6.021, 0.577, 17.974], [6.1, 1.786, 16.117], [7.004, 3.171, 15.001], [4.079, 5.58, 14.671], [10.897, 6.39, 17.874], [6.225, 3.104, 17.804], [2.62, 0.334, 18.139], [9.659, 8.587, 17.99]]}, "run_times": ["melt and quench of 2 cells with the learned potential PET-MAD, 64 runs (169 atoms): 3,575 to 5,745 s each on 4 vCPUs (AMD EPYC).", "r²SCAN relaxation, 128 runs (169 atoms): 101 to 1,097 s each on 16 vCPUs (AMD EPYC, Intel Xeon).", "HSE06 single point, 4 runs (169 atoms): 649 to 826 s each on 16 vCPUs (AMD EPYC, Intel Xeon)."]}